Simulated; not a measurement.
{"what": "the P 2p, Si 2p and O 1s XPS lines at a defect", "defect": "a dangling bond on Si, backed by one Ge, one O and one Si", "passivant": "P in place of the Si", "place": "0.6 Å into the Si₀.₅Ge₀.₅ from interface 1, the upper (001) face of Si₀.₅Ge₀.₅ under SiO₂", "stack": "HfO₂/SiO₂ on Si₀.₅Ge₀.₅(001)", "series": ["XPS lines: one dangling bond's passivants (at H102, a dangling bond on Si, backed by one Ge, one O and one Si) in a stack of HfO₂/SiO₂ on Si₀.₅Ge₀.₅(001), by the passivant", "XPS lines: P in place of the X (X is the site's own atom), at the dangling bond that H102 leaves in a stack of HfO₂/SiO₂ on Si(001), and in stacks of the same bonding, by the channel's share of Ge"], "model": "The clean cell has 289 atoms and is 10.9 × 10.9 Å in the plane. It repeats 16 Å of Si₀.₅Ge₀.₅, 6 Å of amorphous SiO₂, 10 Å of amorphous HfO₂ and 6 Å of amorphous SiO₂, with no vacuum. The cell is a periodic stack of 16 Å of Si₀.₅Ge₀.₅(001), at Si's r²SCAN lattice in the plane, and 10 Å of amorphous HfO₂, of about 9.5 g/cm³, with 6 Å of amorphous SiO₂ between them on each side. The alloy is ordered, and its outermost plane on each face is all Si. The channel's two faces have 24 Si–O and 4 Si–H bonds, and 2 Si–Si between their own atoms. The film has just enough oxygen to close every shell. The learned potentials NEP89 and PET-MAD melted the film and cooled it over about 160 ps, with restraints that kept the faces' chosen bonds, the layers and a small dipole, and kept it from crystallising. It was chosen from several such quenches for a clean gap and a weak field in the channel, in r²SCAN, as HfO₂/SiO₂ on Si(001), whose elements were then changed. r²SCAN made and undid 12 defects in it, to let it settle, and relaxed its atoms and its period. A real interface has many local structures, and this is only one model.", "method": "XPS binding energies by ΔSCF in VASP 6.6.1, with plane waves to 420 eV and PAW potentials, in the screened hybrid HSE06, the meta-GGA r²SCAN and the GGA PBEsol, each self-consistent. A binding energy is the total energy with one core electron taken from one atom, less the ground state's, with the atoms held. The valence electrons relax about the hole. The hole is spherical and has no spin, and the other core electrons are frozen, so there are no multiplets, spin–orbit splittings, satellites or widths. The structures were relaxed beforehand in our DFT code's HSE06. The runs have the one k-point (¼, ¼, ¼). The electron leaves the cell, and the hole's periodic images are removed by this study's own solution of Komsa and Pasquarello's model, with the layers' calculated optical permittivities. That leaves a lone hole at its nearest interface, with the thick layer on each side going on for ever, and with any layer of under 8.5 Å between them as it is. No layer has free carriers. The defect has the lowest form that a search found near its site, from starts that were built by rule or proposed by learned potentials. It's named as it was built, and its bonds show what it became. Only a few of the added and near atoms have a hole. Most near ones were picked for a bond to an added atom or for the largest change of their potential in our DFT code, so they aren't typical. Each charge has the spin that a search for lower electronic states found in our DFT code, and keeps it with the hole. Of the charges that stayed at the defect, those given are up to three that HSE06 has lowest as the Fermi level crosses the gap of Si₀.₅Ge₀.₅, with the one at its top, and the neutral one of a bare O vacancy. None under −4 was tried, and those over +4 only for some impurities and added protons. The defect's own images are removed by that model too, with static permittivities, and its cell is lined up with the clean stack at the far atoms. The PAW files are Ge_d_GW, H, Hf_sv_GW, O, P_GW and Si_GW. VASP's warning from BRMIX comes once, as a charged cell's run starts from neutral atoms' densities, and is harmless there. Where mixing didn't settle, a run went on by direct minimisation, and any error from FEXCP is that first try's.", "known_errors": "Against measurements, this study's HSE06 values (r²SCAN's at metals) were off on average by 0.32 eV (28.4%) in 55 shifts of atoms at interfaces or defects (with the right sign in 50 of the 51 of 0.3 eV or more), 0.33 eV (12.1%) in 16 shifts between layers (with the right sign in 16 of the 16 of 0.3 eV or more) and 0.42 eV (42% of a typical shift of 1 eV) in 38 lines counted from another element's or from a metal's Fermi level. Our marks are 25% with nine right signs in ten for each of the first two groups, and 0.5 eV for the third. By those, the first misses. Without GeO₂'s values, whose miss led us to change Ge's PAW file, the first group was 0.29 eV (26.6%) off, and the first misses. 49 more measured values have no calculated one. A measured peak's assignment to a bonding is itself often inferred, and some were measured on another shell, as Ga's and Ge's 3d. Of the shifts in the first two groups, Si's 36 were 0.20 eV (10.8%) off; O's 12 were 0.50 eV (32.1%) off. As a test of the frozen core, HSE06's shifts between gas molecules were set against all-electron ΔSCF in PySCF: P 2p was, on average over 2 shifts, 0.44 eV (8%) too large; Si 2p was, on average over 5 shifts, 0.26 eV (12%) too large; O 1s was, on average over 15 shifts, 0.02 eV (1%) off. In r²SCAN, a cell of twice the area moved six shifts in three clean stacks by up to 0.04 eV (4% of a shift of 1 eV), and a 4 × 4 mesh of k-points by up to 0.01. A shift between two layers includes this model's interface dipole. Its error can only be judged from the band offsets, which have the functional's own error too. In our DFT code's HSE06 its barrier for holes from amorphous HfO₂ into amorphous SiO₂, as a mean over its interfaces, is 0.54 eV (53%) under the median of 2 laboratories' measurements. Over this study's defects the size checks average 0.02, 0.03 and 0.07 eV at charges 0, ±1 and ±2 (about 9, 3 and 6% of the initial-state changes), though far-reaching forms have none. At ±3 and ±4, where few have one, the correction for the defect's images averages 0.4 eV (25%). No higher charge has one, so those are the least sure. ", "notes": ["No value is given where the far atoms' levels don't move as a lone hole would move them, so that its images can't be removed. That is so in HSE06 for O270 in the clean stack.", "A hole and its periodic images can pull an empty level under the filled ones, and the lowest state then has electrons in that level, which sudden photoemission need not put there. Where that happened or was likely, or the run didn't settle, the value is instead that of the state which direct minimisation reaches from the ground state's orbitals, with no empty bands, of which VASP warns. That is so in r²SCAN and PBEsol for O270 in the clean stack, O247 in the clean stack and O142 in the clean stack."], "conventions": "A shift is positive where the binding energy is higher, and counts from a layer's mean line in the clean stack: Si 2p from that of the Si₀.₅Ge₀.₅ and O 1s from that of the amorphous SiO₂ between interfaces 1 and 2. A mean line is that of the layer's regular inner atoms, with their mean initial state and the mean screening of up to three of them. A shift's initial-state part is that of the core's Kohn–Sham level in the ground state, and its final-state part is the rest, which comes from how the hole is screened. Each binding energy is calculated as a difference from the same line in a gas, and put on an absolute scale by the measured P 2p₃/₂ at 136.87 eV in PH₃ (as given in Perry, J. Am. Chem. Soc., 97, 4899, 1975, on an old scale that is probably about 0.2 eV low), Si 2p at 107.3 eV in SiH₄ (as given in Ozaki, arXiv:1607.05544, 2016) and O 1s at 539.9 eV in H₂O (as given in Huang, J. Chem. Theory Comput., 20, 7990, 2024). A shift uses no measured value. The valence edge of Si₀.₅Ge₀.₅ is its bulk's, at the layer's middle in the clean stack, in each functional's own bands, and a crystal's includes spin–orbit coupling. Its distance from this cell's last filled level is our DFT code's, with r²SCAN's for PBEsol. A measurement from the Fermi level is higher by that level's height over the edge. An IAO charge is an atom's charge in our DFT code's intrinsic atomic orbitals, in HSE06, without the hole. Atoms keep their numbers in the clean stack. A depth counts from the plane that divides two layers, which an interface's own atoms can lie on either side of. Interface 1 is the upper (001) face of Si₀.₅Ge₀.₅ under SiO₂. Interface 2 is the first interface of SiO₂ with HfO₂. Interface 3 is the second interface of SiO₂ with HfO₂. Interface 4 is the lower (001) face of Si₀.₅Ge₀.₅ under SiO₂. Added atoms follow the last. A change is an atom's binding energy with the defect, less its own in the clean stack. Places in Å count from the defect's centre, with z across the layers.", "mean_lines_of_the_clean_stack": [{"line": "Si 2p", "layer": "Si₀.₅Ge₀.₅", "inner_atoms": 32, "of_which_a_hole_counts_in_the_mean": 1, "shift_eV": "the zero", "Si 2p binding energy from the valence edge of Si₀.₅Ge₀.₅, eV": {"HSE06": 99.69, "r²SCAN": 99.8, "PBEsol": 100.09}, "standard_deviation_of_their_initial_state_shifts_in_PBEsol_eV": 0.07, "slope_of_the_layer's_initial_state_shifts_along_z_in_PBEsol_eV_per_nm": 0.03, "part of the line that is screening by the other layers, in the continuum model, eV": 0.02}, {"line": "Si 2p", "layer": "amorphous SiO₂ between interfaces 1 and 2", "inner_atoms": 9, "of_which_a_hole_counts_in_the_mean": 3, "shift_eV": {"HSE06": 3.7, "r²SCAN": 3.79, "PBEsol": 3.4}, "Si 2p binding energy from the valence edge of Si₀.₅Ge₀.₅, eV": {"HSE06": 103.39, "r²SCAN": 103.59, "PBEsol": 103.49}, "standard_deviation_of_their_initial_state_shifts_in_PBEsol_eV": 0.22, "slope_of_the_layer's_initial_state_shifts_along_z_in_PBEsol_eV_per_nm": -0.36, "part of the line that is screening by the other layers, in the continuum model, eV": -0.56}, {"line": "O 1s", "layer": "amorphous SiO₂ between interfaces 1 and 2", "inner_atoms": 14, "of_which_a_hole_counts_in_the_mean": 3, "shift_eV": "the zero", "O 1s binding energy from the valence edge of Si₀.₅Ge₀.₅, eV": {"HSE06": 532.53, "r²SCAN": 532.81, "PBEsol": 532.93}, "standard_deviation_of_their_initial_state_shifts_in_PBEsol_eV": 0.16, "slope_of_the_layer's_initial_state_shifts_along_z_in_PBEsol_eV_per_nm": -0.36, "part of the line that is screening by the other layers, in the continuum model, eV": -0.55}, {"line": "O 1s", "layer": "amorphous HfO₂", "inner_atoms": 27, "of_which_a_hole_counts_in_the_mean": 2, "shift_eV": {"HSE06": -1.42, "r²SCAN": -1.46, "PBEsol": -1.39}, "O 1s binding energy from the valence edge of Si₀.₅Ge₀.₅, eV": {"HSE06": 531.11, "r²SCAN": 531.35, "PBEsol": 531.54}, "standard_deviation_of_their_initial_state_shifts_in_PBEsol_eV": 0.23, "slope_of_the_layer's_initial_state_shifts_along_z_in_PBEsol_eV_per_nm": 0.02, "part of the line that is screening by the other layers, in the continuum model, eV": 0.01}, {"line": "Si 2p", "layer": "amorphous SiO₂ between interfaces 3 and 4", "inner_atoms": 8, "of_which_a_hole_counts_in_the_mean": 3, "shift_eV": {"HSE06": 3.88, "r²SCAN": 3.96, "PBEsol": 3.54}, "Si 2p binding energy from the valence edge of Si₀.₅Ge₀.₅, eV": {"HSE06": 103.57, "r²SCAN": 103.76, "PBEsol": 103.63}, "standard_deviation_of_their_initial_state_shifts_in_PBEsol_eV": 0.54, "slope_of_the_layer's_initial_state_shifts_along_z_in_PBEsol_eV_per_nm": -0.12, "part of the line that is screening by the other layers, in the continuum model, eV": -0.57}, {"line": "O 1s", "layer": "amorphous SiO₂ between interfaces 3 and 4", "inner_atoms": 16, "of_which_a_hole_counts_in_the_mean": 3, "shift_eV": {"HSE06": -0.02, "r²SCAN": -0.03, "PBEsol": -0.04}, "O 1s binding energy from the valence edge of Si₀.₅Ge₀.₅, eV": {"HSE06": 532.51, "r²SCAN": 532.78, "PBEsol": 532.89}, "standard_deviation_of_their_initial_state_shifts_in_PBEsol_eV": 0.33, "slope_of_the_layer's_initial_state_shifts_along_z_in_PBEsol_eV_per_nm": -0.12, "part of the line that is screening by the other layers, in the continuum model, eV": -0.56}], "the_same_atoms_in_the_clean_stack": [{"atom": "Si88", "place": "1.9 Å into the Si₀.₅Ge₀.₅ from interface 1", "bonds_angstrom": {"Si91": 2.324, "Si80": 2.36, "Si75": 2.361, "Si96": 2.376}, "iao_charge": -0.16, "Si 2p shift, eV": {"HSE06": -0.18, "r²SCAN": -0.19, "PBEsol": -0.18}, "parts_of_PBEsol's_shift_eV": {"initial_state": -0.39, "final_state": 0.21}}, {"atom": "O97", "place": "0.1 Å into the Si₀.₅Ge₀.₅ from interface 1", "bonds_angstrom": {"Si94": 1.646, "Si91": 1.661}, "bond_angles_degrees": [143], "iao_charge": -0.89, "O 1s shift, eV": {"HSE06": -1.04, "r²SCAN": -1.0, "PBEsol": -1.0}, "parts_of_PBEsol's_shift_eV": {"initial_state": 0.11, "final_state": -1.11}}], "with_the_defect": [{"charge": "0", "net_spin_moment_mu_B": 0, "Fermi levels at which our DFT code's HSE06 has it lowest of the charges that stayed at the defect, in eV over the valence edge of Si₀.₅Ge₀.₅ where that layer comes nearest, in a gap of 0.74 eV": [0.0, 0.74], "place": "0.5 Å into the Si₀.₅Ge₀.₅ from interface 1", "new_bonds_angstrom": {"Ge81–P290": 2.34, "Si88–P290": 2.29, "O97–P290": 1.66}, "atoms_with_a_hole": [{"atom": "P290", "which": "added", "place": "0.5 Å into the Si₀.₅Ge₀.₅ from interface 1", "bonds_angstrom": {"O97": 1.661, "Si88": 2.289, "Ge81": 2.336}, "bond_angles_degrees": [102, 102, 106], "iao_charge": 0.36, "P 2p₃/₂ binding energy from the valence edge of Si₀.₅Ge₀.₅, eV": {"HSE06": 130.0, "r²SCAN": 130.16, "PBEsol": 130.3}}, {"atom": "Si88", "which": "bonded to the added P", "place": "1.8 Å into the Si₀.₅Ge₀.₅ from interface 1", "bonds_angstrom": {"P290": 2.289, "Si80": 2.355, "Si75": 2.372, "Si96": 2.395}, "iao_charge": -0.04, "Si 2p shift, eV": {"HSE06": 0.08, "r²SCAN": 0.07, "PBEsol": 0.04}, "parts_of_PBEsol's_shift_eV": {"initial_state": -0.12, "final_state": 0.16}, "change_eV": {"HSE06": 0.26, "r²SCAN": 0.25, "PBEsol": 0.22}, "parts_of_PBEsol's_change_eV": {"initial_state": 0.26, "final_state": -0.04}}, {"atom": "O97", "which": "bonded to the added P", "place": "0.1 Å into the Si₀.₅Ge₀.₅ from interface 1", "bonds_angstrom": {"Si94": 1.655, "P290": 1.661}, "bond_angles_degrees": [151], "iao_charge": -0.85, "O 1s shift, eV": {"HSE06": -0.95, "r²SCAN": -0.9, "PBEsol": -0.9}, "parts_of_PBEsol's_shift_eV": {"initial_state": 0.43, "final_state": -1.33}, "change_eV": {"HSE06": 0.09, "r²SCAN": 0.1, "PBEsol": 0.1}, "parts_of_PBEsol's_change_eV": {"initial_state": 0.33, "final_state": -0.23}}], "near_atoms_angstrom": {"P290": [0.0, 0.0, 0.0], "O97": [-1.13, -1.15, 0.41], "Si88": [-1.22, 1.42, -1.31], "Ge81": [1.4, -1.18, -1.45], "O129": [-0.85, 0.62, 2.85], "Si94": [-2.24, -2.29, -0.02], "O272": [1.05, -1.31, 2.91], "Si217": [-0.39, -0.8, 3.49], "Si96": [-2.66, 2.5, 0.28], "Si90": [2.54, -2.75, -0.12], "Si80": [-2.66, 0.15, -2.68], "O107": [-1.98, 2.75, 1.76], "O101": [3.03, -1.99, 1.23], "Ge73": [0.07, -2.66, -2.78], "Si175": [-1.11, 2.2, 3.03], "Si75": [0.1, 2.86, -2.66], "Si76": [2.89, 0.22, -2.64]}, "PBEsol's initial-state changes of the near atoms' lines, with no hole, eV": {"O97 1s": 0.33, "Si88 2p": 0.26, "Ge81 2p": 0.18, "O129 1s": -0.05, "Si94 2p": 0.06, "O272 1s": -0.05, "Si217 2p": -0.05, "Si96 2p": 0.0, "Si90 2p": 0.03, "Si80 2p": -0.03, "O107 1s": -0.02, "O101 1s": -0.01, "Ge73 2p": 0.01, "Si175 2p": -0.04, "Si75 2p": 0.03, "Si76 2p": 0.04}}], "agreement_of_the_functionals_on_the_changes": {"margin": 0.1, "all methods": {"on_each_atom's_sign": {"agree": 1, "disagree": 0, "too_close_to_tell": 1}, "on_each_pair's_order": {"agree": 1, "disagree": 0}}, "r²SCAN against HSE06": {"on_each_atom's_sign": {"agree": 1, "disagree": 0, "too_close_to_tell": 1}, "on_each_pair's_order": {"agree": 1, "disagree": 0}, "mean_difference": 0.0, "mean_absolute_difference_as_percent_of_the_mean_size": 5.7, "mean_absolute_difference_in_changes_between_atoms_as_percent_of_their_mean_size": 11.8}, "PBEsol against HSE06": {"on_each_atom's_sign": {"agree": 1, "disagree": 0, "too_close_to_tell": 1}, "on_each_pair's_order": {"agree": 1, "disagree": 0}, "mean_difference": -0.015, "mean_absolute_difference_as_percent_of_the_mean_size": 14.3, "mean_absolute_difference_in_changes_between_atoms_as_percent_of_their_mean_size": 29.4}}, "median minutes for one hole on 32 CPUs, with each functional starting from the last one's orbitals": {"PBEsol": 15.2, "r²SCAN": 9.5, "HSE06": 86.2}, "run_times": ["single points of the ground state in VASP, in PBEsol, then r²SCAN, then HSE06, 2 runs (288 to 289 atoms): 6,627 to 10,082 s each on 32 vCPUs (AMD EPYC, Intel Xeon).", "single points with a core hole in VASP, in PBEsol, then r²SCAN, then HSE06, 21 runs (288 to 289 atoms): 4,735 to 29,966 s each on 32 vCPUs (AMD EPYC, Intel Xeon).", "single points with a core hole and no empty bands in VASP, from PBEsol's ground state, in PBEsol, then r²SCAN, 3 runs (289 atoms): 1,320 to 2,032 s each on 32 vCPUs (AMD EPYC)."]}